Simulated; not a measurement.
{"formula": "Pd2Ge", "space_group": "Pnma", "property": "Bader charges", "method": {"name": "r²SCAN, with Bader's analysis of the density", "program": "our DFT code", "known_error": "In our tests on over 100 crystals, our DFT code's and VASP's mean charges of an element differed by 0.01 e in the median, and by about 0.3 e at most, in perchlorates, where our DFT code's match a calculation with all the electrons."}, "notes": ["Sites are numbered by element in the order of the structure's list, and are given only where an element's atoms differ by 0.05 e or more.", "A Bader charge is not an oxidation state: in a salt it's usually smaller, and in an alloy it also counts how the atoms share the space.", "Our own script averages the atoms' charges, and gives any maximum of the density on a bond between two like atoms of a non-metal or metalloid to those atoms.", "Electrons between the atoms, as in an electride, count as an atom's unless the density has a maximum there."], "values": {"mean_charges_e": {"Pd": -0.22, "Ge": 0.45}, "charges_of_unlike_sites_e": {"Pd1": -0.13, "Pd2": -0.31}, "mean_basin_volumes_Å3": {"Pd": 16.3, "Ge": 13.0}}, "structure": {"cell": {"a": 6.465, "b": 3.739, "c": 7.533}, "sites": [["Pd", "4c", 0.0336, 0.25, 0.1603], ["Pd", "4c", 0.1378, 0.25, 0.5705], ["Ge", "4c", 0.2497, 0.25, 0.8751]], "relaxed_in": "r²SCAN", "starting_structure": "a calculated one from the Alexandria database"}, "ground_state": {"method": "r²SCAN", "program": "our DFT code", "energy_above_hull_meV_per_atom": 11, "magnetic_order": "none"}, "notes_on_the_results": {"notes": ["The remaining notes are on the crystal's structure and ground state.", "The crystal lies 11 meV per atom above another structure of this formula, one from the Materials Project in space group P-62m."]}, "run_times": {"this_property": ["Our DFT code, r²SCAN single point with Bader charges (12 atoms, 480 k-points): 46 s on 4 vCPUs (AMD EPYC)."]}}